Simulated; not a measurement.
{"fragment": "Al(EtCp)I2", "formula": "AlC7H9I2", "abbreviations": {"EtCp": "ethylcyclopentadienyl, C7H9"}, "face": "CoAl(110)", "about": "Part of a network of reactions for the thermal atomic layer deposition of CoAl on itself. The slab was cut from the crystal at rev-vdW-DF2's lattice (a = 2.839 Å), and is 6.2 Å thick, with its lowest 50% of atoms held and Al and Co outermost. It's the face that NiAl and RhAl have lowest in rev-vdW-DF2, and its surface energy is 5% above that of CoAl's own lowest, (210), at the middle of the film's range of chemical potentials. In rev-vdW-DF2's tests of this slab with Cl, CO and an adatom, a finer k-mesh than the energies' moved an energy of adsorption by up to 0.02 eV (0.8%), a wider cell (where the site was the same) by 0.006 eV (0.3%), and more held layers by 0.04 eV (1.9%), where the percentages are of those energies' mean size. The clean slab has no moment in rev-vdW-DF2, but r²SCAN+rVV10 has a magnetic state that is 41 meV an atom lower, which isn't used.", "method": "Plane-wave PAW DFT. rev-vdW-DF2 made the structures and vibrations, from starts that learned potentials proposed, and r²SCAN+rVV10, optB88-vdW and RPBE are single points on those structures. optB88-vdW is close kin to rev-vdW-DF2, so their agreement shows little, and RPBE has no dispersion, so it binds large fragments too weakly. A star marks what is adsorbed. Each fragment is alone in its cell on a clean face, where a film that grows is crowded and rough. Energies are electronic, with no zero-point energy unless they say so. The slab is Al56Co56, with its lowest 56 atoms held, in a cell of 1.60 nm² by 25 Å, with a dipole correction. Its k-mesh is 2×2 shifted for structures and 2×2 shifted for energies, which are extrapolated from a Gaussian smearing of 0.2 eV. Each energy had a search for lower electronic states. rev-vdW-DF2's also tested for a magnet, and the other methods have spin only where it found one. Free molecules and solids were relaxed in rev-vdW-DF2 too, in cells and meshes of their own, and each method has one cutoff for them and the slab. Atoms count as bonded within 1.22 times the sum of their covalent radii plus 0.1 Å, and hollows of different stacking aren't told apart. Wavenumbers are with the slab held still, so by the reduced mass the stretch of a bond to one of its atoms is too low, by up to about half where that atom is much the lighter.", "search": "The learned potential PET-MAD relaxed 112 starts, which were made by docking it at random sites. It then tried 96 changes to the lowest. Another learned potential relaxed 144 more starts. DFT relaxed 5 of the proposed structures. Its state came from none of those searches' starts, but from a second search or a saddle's descent.", "known_errors": ["Against 9 binding energies of H, O and small molecules on Ru, Rh and Ir, derived from measurements, the mean absolute error was 0.33 eV (29% of the mean size) in rev-vdW-DF2, 0.49 (43%) in r²SCAN+rVV10, 0.33 (29%) in optB88-vdW and 0.29 (25%) in RPBE. In rev-vdW-DF2, all of them were too strong. RPBE's error is mostly that of NH₃ and two alkanes, which it binds too weakly or not at all. In rev-vdW-DF2, 7 differences between them of over 0.2 eV (0.61 on average) were 25% off, and 100% had the right sign. So rev-vdW-DF2 missed our pass mark (0.2 eV and 25%, with differences under 50% off and 85% right in sign). Trends between faces are barely tested. No measured case had a halogen, a precursor or a large ligand, or was on Mo or a compound.", "In all 26 whole reactions that were checked against tabulated enthalpies (of metal halides, carbonyls and RuO₄), all four methods put the way from the gaseous precursor to the film too far uphill, by a mean 1.6 to 1.9 eV a molecule (47% to 57% of the mean size). Their spread doesn't show this error, and how it's shared among the steps is unknown.", "A random 75 early fragments were searched again, about three times as hard and from another seed. In rev-vdW-DF2 that found a state over 0.1 eV lower (3% of a mean formation energy) in 6 of them, by at most 0.8 eV. The larger ones among them had had about 50 to 65 starts on PET-MAD, where later ones have 112."], "first_starts_that_became_something_else_on_PET-MAD": {"Al(EtCp)* + 2 I*": 73, "Al(EtCp)I* + I*": 7}, "adsorption_energy_eV": {"reaction": "Al(EtCp)I2(g) → Al(EtCp)I2*", "rev-vdW-DF2": -4.11, "r²SCAN+rVV10": -4.62, "optB88-vdW": -3.84, "RPBE": -1.69, "range": "2.93 eV, 82% of their mean size (0.78 eV without RPBE)", "signs": "agree"}, "formation_energy_eV": {"reaction": "Al(solid) + 7 CH4(g) + 2 HI(g) → Al(EtCp)I2* + 10.5 H2(g)", "rev-vdW-DF2": 0.83, "r²SCAN+rVV10": 1.05, "optB88-vdW": 0.89, "RPBE": 4.4, "range": "3.57 eV, 199% of their mean size (0.22 eV without RPBE)", "signs": "agree"}, "desorption": {"about": "Whole, by detailed balance with an ideal gas, assuming that every collision sticks with no barrier, on 15 sites a nm². It may react sooner. The adsorbate's atoms vibrate harmonically on a rigid slab, with imaginary modes and those under 50 cm⁻¹ raised to that, which understates the entropy of what is loosely bound.", "°C": [200, 300, 400], "rev-vdW-DF2_zero_point_change_on_adsorbing_eV": -0.08, "free_energy_of_adsorption_at_10_Pa_eV": {"rev-vdW-DF2": [-2.61, -2.28, -1.96], "r²SCAN+rVV10": [-3.11, -2.79, -2.47], "optB88-vdW": [-2.34, -2.02, -1.7], "RPBE": [-0.19, 0.13, 0.45]}, "log10_rate_constant_per_s": {"rev-vdW-DF2": [-24.2, -16.5, -11.2], "r²SCAN+rVV10": [-29.6, -21.0, -14.9], "optB88-vdW": [-21.3, -14.2, -9.2], "RPBE": [1.6, 4.7, 6.9], "range": [31.2, 25.7, 21.8], "range_without_RPBE": [8.3, 6.8, 5.7]}}, "in_rev-vdW-DF2": {"bonded": "Al to 2 Al and 2 Co; C to 1 Al and 1 Co (×2); C to 1 Co (×2); C to 1 Al; I to 2 Al and 2 Co", "bonds_to_the_slab_Å": {"Al1–Co(s)": [2.31, 2.61], "Al1–Al(s)": [2.57, 2.99], "C9–Co(s)": [2.12], "C9–Al(s)": [2.54], "C10–Co(s)": [2.09], "C10–Al(s)": [2.48], "C12–Co(s)": [2.07], "C14–Al(s)": [2.32], "C16–Co(s)": [2.05], "I18–Co(s)": [2.6, 2.64], "I18–Al(s)": [3.04, 3.06]}, "own_bonds_Å": {"C2–C6": 1.52, "C6–C9": 1.53, "C9–C10": 1.51, "C10–C12": 1.45, "Al1–C14": 2.15, "C12–C14": 1.52, "C9–C16": 1.46, "C14–C16": 1.52, "Al1–I19": 2.54}, "bader_charge_e": -0.73, "bader_charges_e": {"Al1": 1.78, "C2": 0.0, "C6": 0.05, "C9": -0.22, "C10": -0.26, "C12": -0.2, "C14": -0.71, "C16": -0.21, "I18": -0.36, "I19": -0.72}, "work_function_eV": {"clean": 5.01, "with_it": 4.62}, "d_band_centre_of_the_bonded_atoms_when_clean_eV": -0.72, "largest_move_of_a_slab_atom_Å": 0.16, "wavenumbers_cm-1": "28 31 43 77 88 96 103 116 135 165 172 209 235 255 279 298 342 376 420 430 534 561 637 736 742 804 840 859 910 932 944 958 978 1016 1032 1040 1095 1141 1164 1216 1248 1271 1303 1318 1335 1373 1411 1422 2687 2849 2878 2921 2961 3004 3010 3027 3048", "poses_and_their_eV_above_it_on_the_structures_mesh": [["Al to 2 Al and 2 Co; C to 1 Al and 1 Co (×2); C to 1 Co (×2); C to 1 Al; I to 2 Al and 2 Co", 0.0], ["Al to 2 Al and 2 Co; C to 1 Co (×2); C to 1 Al and 1 Co (×2); I to 1 Al and 2 Co; I to 2 Al and 2 Co", 0.51], ["Al to 1 Al and 2 Co; C to 1 Co (×2); C to 1 Al and 1 Co; H to 1 Co; I to 2 Al and 2 Co", 2.11], ["C to 1 Co (×3); C to 1 Al; C to 1 Al and 1 Co", 2.53]], "structure_Å": "Al1 0.00 0.00 1.80; C2 3.30 -6.03 2.84; H3 3.19 -6.76 3.65; H4 4.28 -5.54 2.94; H5 3.34 -6.63 1.90; C6 2.14 -5.05 2.84; H7 2.08 -4.60 3.85; H8 1.19 -5.59 2.70; C9 2.17 -3.86 1.88; C10 3.37 -2.96 1.83; H11 4.29 -3.26 2.33; C12 2.92 -1.58 1.89; H13 3.55 -0.84 2.39; C14 1.43 -1.56 2.19; H15 1.30 -1.37 3.28; C16 1.00 -2.98 1.87; H17 0.10 -3.35 2.38; I18 2.48 2.14 2.12; I19 -0.89 0.85 4.02; Al(s) -1.10 2.10 -0.03; Al(s) 1.26 -1.20 -0.10; Co(s) 1.26 1.31 -0.07; Co(s) -1.08 -0.36 -0.21; Al(s) 3.62 -4.49 -0.10; Co(s) 1.28 -3.68 -0.04; Co(s) 3.55 -2.04 -0.04; Al(s) 1.22 3.82 -0.08; Al(s) 3.64 0.40 -0.10; Co(s) 3.54 2.87 -0.13"}, "doubts": ["Some of these results are doubtful; see the notes after them."], "notes_on_the_results": {"doubts": ["It is 0.51 eV higher in rev-vdW-DF2 in the lowest pose found with no bond past the usual limit.", "It has a ring that lies on the slab, and holds its Al by only one carbon, so it's well on the way to splitting.", "In DFT 1 of its 5 starts didn't stay whole, and the lowest of those became Al(EtCp)I* + I*, so this minimum may be a high and short-lived one, whose energy is no guide to how strongly the face binds it."]}, "run_times": ["a search for a fragment's poses with the learned potential PET-MAD (131 atoms): 1,041 s on 16 vCPUs (AMD EPYC).", "relaxations with a learned potential, and not DFT (131 atoms): 34 s on one shared H100.", "rev-vdW-DF2 relaxation of a slab, 6 runs (112 to 131 atoms): 44 to 653 s each on 16 vCPUs (AMD EPYC, Intel Xeon).", "rev-vdW-DF2 single point on a slab, with a search for lower electronic states, 3 runs (112 to 131 atoms): 39 to 1,144 s each on 16 vCPUs (AMD EPYC).", "r²SCAN+rVV10 single point on a slab, with a search for lower electronic states, 2 runs (112 to 131 atoms): 229 to 307 s each on 16 vCPUs (AMD EPYC, Intel Xeon).", "optB88-vdW single point on a slab, with a search for lower electronic states, 2 runs (112 to 131 atoms): 59 to 66 s each on 16 vCPUs (AMD EPYC, Intel Xeon).", "RPBE single point on a slab, with a search for lower electronic states, 2 runs (112 to 131 atoms): 37 to 192 s each on 16 vCPUs (AMD EPYC, Intel Xeon).", "rev-vdW-DF2 force constants of an adsorbate by finite differences in the DFT code, 4 runs (131 atoms): 707 to 2,453 s each on 16 vCPUs (AMD EPYC, Intel Xeon)."]}